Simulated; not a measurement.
{"formula": "CeMgZn2", "space_group": "Fm-3m", "property": "magnetic ground state among collinear orders", "method": {"name": "r²SCAN", "program": "dft", "known_error": "On compounds of Ce, Yb and the actinides in our tests, it told rightly whether a magnet has a net moment or is an antiferromagnet in 29 of 41, and gave moments to 30 of 43 that have no magnetic order."}, "notes": ["The moments are spins alone, and a site's is that within a sphere whose radius is about 0.4 of its atom's shortest bond.", "The polarisation is averaged over about 0.1 eV.", "r²SCAN leaves the 4f electron of trivalent Ce at the Fermi level, which can make an insulator a metal. A partly filled 4f shell has several states in r²SCAN, and a calculation can end in one that is up to 0.1 eV per atom above the lowest.", "r²SCAN can give a metal moments that are too large, or that the real one lacks, and can choose the wrong order.", "The moment on Ce is the spin alone, without the orbital moment, which opposes the spin and is usually larger."], "caution": "Some of these results are doubtful; see the notes after them.", "values": {"magnetic_order": "ferromagnetic", "kind_of_order_is_decided_in_this_method": false, "net_moment_μB_per_formula_unit": 0.91, "magnetisation_T": 0.13, "site_moments_μB": {"Ce": 0.88}, "spin_polarisation_at_fermi_level_percent": 40, "list_of_orders_from_another_structure_or_filling": [{"order": "spins opposed in 2/3 of the Ce–Ce pairs at 4.90 Å and 1/3 at 6.93 Å", "energy_meV_per_magnetic_atom": -67}, {"order": "spins opposed in 2/3 of the Ce–Ce pairs at 4.90 Å and none at 6.93 Å", "energy_meV_per_magnetic_atom": -24}, {"order": "spins opposed in half of the Ce–Ce pairs at 4.90 Å and all at 6.93 Å", "energy_meV_per_magnetic_atom": -22}, {"order": "parallel spins", "energy_meV_per_magnetic_atom": 0}]}, "structure": {"cell": {"a": 6.962}, "sites": [["Ce", "4a", 0, 0, 0], ["Mg", "4b", 0.5, 0.5, 0.5], ["Zn", "8c", 0.25, 0.25, 0.25]], "relaxed_in": "r²SCAN", "starting_structure": "a measured one from the Crystallography Open Database"}, "ground_state": {"method": "r²SCAN", "program": "dft", "energy_above_hull_meV_per_atom": 0}, "notes_on_the_results": {"notes": ["By their coarse meshes of k-points, the list's energies can be several meV off.", "The magnetic order is undecided, since an order that lay near or below parallel spins in rougher runs has no final run on this structure. The values are for the lowest that has one.", "This is the lowest state found from five collinear starts. The list's distances and energies, per Ce, are from rougher runs with fewer k-points, on the structure to which parallel spins first relaxed. With the two compared states relaxed and with the full k-points, the best other state lies 9.3 meV per Ce higher. The list leaves out the state without moments, which lies at +51.", "Parallel spins gain 76 meV per Ce by a distortion that changes the crystal's symmetry, to which an opposed order led. Much of that gain may come from another filling of the f orbitals, and not from the atoms' moves.", "Another order, which lay 24 meV per Ce below parallel spins in the rougher runs, has no final run on this state's structure. So their lead may be smaller.", "The list is from before parallel spins gained 76 meV per Ce, so its differences hold much of that gain, and aren't couplings of the spins."]}}